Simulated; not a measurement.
{"step": "Al(C2H5)3Cl* → Al(C2H5)3* + Cl*", "face": "NiAl(110)", "about": "Part of a network of reactions for the thermal atomic layer deposition of NiAl on itself. The slab was cut from the crystal at rev-vdW-DF2's lattice (a = 2.881 Å), and is 6.2 Å thick, with its lowest 50% of atoms held and Al and Ni outermost. In rev-vdW-DF2 it had the lowest surface energy of 8 endings of 5 low-index faces that aren't polar, each in its smallest cell, at chemical potentials midway between those of the film's equilibria with its two neighbouring solids. In rev-vdW-DF2's tests of this slab with Cl, CO and an adatom, a finer k-mesh than the energies' moved an energy of adsorption by up to 0.02 eV (1.2%), a wider cell (where the site was the same) by 0.01 eV (1.1%), and more held layers by 0.04 eV (2.9%), where the percentages are of those energies' mean size.", "method": "Plane-wave PAW DFT in our DFT code. rev-vdW-DF2 made the structures and vibrations, from starts that learned potentials proposed, and r²SCAN+rVV10, optB88-vdW and RPBE are single points on those structures. optB88-vdW is close kin to rev-vdW-DF2, so their agreement shows little, and RPBE has no dispersion, so it binds large fragments too weakly. A star marks what is adsorbed. Each fragment is alone in its cell on a clean face, where a film that grows is crowded and rough. Energies are electronic, with no zero-point energy unless they say so. The slab is Al32Ni32, with its lowest 32 atoms held, in a cell of 0.94 nm² by 27.5 Å, with a dipole correction. Its k-mesh is 2×2 shifted for structures and 3×3 for energies, which are extrapolated from a Gaussian smearing of 0.2 eV. Each energy had a search for lower electronic states. rev-vdW-DF2's also tested for a magnet, and the other methods have spin only where it found one. Wavenumbers are with the slab held still, so by the reduced mass the stretch of a bond to one of its atoms is too low, by up to about half where that atom is much the lighter. Reactants and products are each at their lowest found, and apart, from runs that aren't among those timed here. For a metal complex that any cycle doses, a whole silane, H2, O2, O3 and N2O, that is only among the forms in which it lands from the gas. Atoms count as bonded within 1.22 times the sum of their covalent radii plus 0.1 Å, and hollows of different stacking aren't told apart.", "search": "The learned potential PET-MAD began 18 scans and 40 guesses with the bonds half made, and refined the lowest, which it also tried at 24 other places. Another learned potential climbed from 32 copies of the lowest tops. DFT tried 4 of the lowest paths, and a lower one may exist. Moves between sites and conformers are taken to be faster than the step. One calculator jumped between all these structures, which is the likely cause of any warning on its trajectory's energy.", "known_errors": ["Against 15 barriers of small molecules on Ru, Rh, Ir and NiAl, derived from measurements (three are those of functionals that match molecular beams, one of them RPBE), the mean absolute error was 0.41 eV (46% of the mean size) in rev-vdW-DF2, 0.50 (55%) in r²SCAN+rVV10, 0.35 (39%) in optB88-vdW and 0.16 (18%) in RPBE. On average rev-vdW-DF2 put the 7 from the gas 0.56 eV (77%) too low, the 5 splittings on the surface 0.29 eV (31%) too low and the 3 recombinations 0.28 eV (22%) too high. In rev-vdW-DF2, 29 differences between them of over 0.2 eV (0.87 on average) were 58% off, and 86% had the right sign. So rev-vdW-DF2 missed our pass mark (0.2 eV and 25%, with differences under 50% off and 85% right in sign). RPBE met it. Trends between faces are barely tested. No measured case had a halogen, a precursor or a large ligand, or was on Mo or a silicide.", "In all 26 whole reactions that were checked against tabulated enthalpies (of metal halides, carbonyls and RuO₄), all four methods put the way from the gaseous precursor to the film too far uphill, by a mean 1.6 to 1.9 eV a molecule (47% to 57% of the mean size). Their spread doesn't show this error, and how it's shared among the steps is unknown.", "A random 162 steps were searched again on PET-MAD alone, about three times as hard and from another seed. In rev-vdW-DF2 its top was over 0.1 eV lower (about 14% of a typical barrier) in 24, and that much higher in 11. Only 10 of the lower ones were converged saddles that lead to the products, and those were at most 0.5 eV lower.", "As a test of the program alone, VASP made r²SCAN+rVV10 single points on the same structures for 1099 steps of smaller fragments without spin. Its barriers differed from our DFT code's by a mean 0.004 eV (0.6% of their mean size), and by at most 0.03."], "outcome": "On the lowest proposed path DFT couldn't converge this step's saddle, so the barrier is only an estimate, which may be too high or too low. The top is no stationary point: DFT relaxed it with its reacting coordinates held where PET-MAD's path was highest, and with springs on any other bond within the adsorbate that was about to part. ", "reaction_energy_eV": {"rev-vdW-DF2": -0.17, "r²SCAN+rVV10": -0.32, "optB88-vdW": -0.04, "RPBE": 0.13, "range": "0.45 eV, 273% of their mean size (0.28 eV without RPBE)", "signs": "differ, but only by RPBE's"}, "in_rev-vdW-DF2": {"apart": {"Al(C2H5)3Cl*": "C to 1 Al; Cl to 1 Al", "Al(C2H5)3*": "Al to 2 Al and 2 Ni; C to 1 Al", "Cl*": "Cl to 1 Al and 2 Ni"}, "at_the_top": {"bonds_to_the_slab_Å": {"Cl23–Al(s)": [2.33], "Cl23–Ni(s)": [2.48]}, "own_bonds_Å": {"Al1–C2": 1.98, "C2–C5": 1.54, "Al1–C9": 1.98, "C9–C12": 1.53, "Al1–C16": 2.0, "C16–C19": 1.54}, "bader_charge_e": -0.79, "bader_charges_e": {"Al1": 2.2, "C2": -0.65, "C5": 0.03, "C9": -0.67, "C12": 0.04, "C16": -0.66, "C19": 0.02, "Cl23": -0.73}, "work_function_eV": {"clean": 4.89, "with_it": 4.85}, "d_band_centre_of_the_bonded_atoms_when_clean_eV": -1.53, "largest_move_of_a_slab_atom_Å": 0.12, "wavenumbers_cm-1": "33i 24 37 42 47 57 60 68 77 90 100 115 122 141 180 198 209 230 242 274 308 463 515 578 587 625 660 880 886 894 910 928 936 947 979 1001 1135 1166 1172 1203 1209 1210 1351 1355 1363 1375 1384 1394 1430 1436 1442 1449 1450 1455 2857 2871 2883 2893 2897 2909 2910 2915 2946 2955 2960 2965 2973 2977 2981", "structure_Å": "Al1 0.00 0.00 3.48; C2 -1.57 -0.71 4.47; H3 -1.48 -1.79 4.66; H4 -1.51 -0.23 5.46; C5 -2.93 -0.39 3.84; H6 -3.78 -0.67 4.49; H7 -3.05 0.68 3.60; H8 -3.08 -0.94 2.89; C9 1.85 -0.70 3.65; H10 2.48 -0.30 2.83; H11 2.21 -0.14 4.54; C12 2.12 -2.19 3.84; H13 1.48 -2.63 4.62; H14 1.94 -2.76 2.91; H15 3.17 -2.39 4.13; C16 -0.13 1.97 3.15; H17 0.69 2.30 2.48; H18 -1.07 2.27 2.66; C19 -0.02 2.70 4.51; H20 -0.08 3.80 4.40; H21 0.93 2.48 5.02; H22 -0.83 2.41 5.20; Cl23 -0.78 -2.42 1.82; Al(s) 0.31 -3.38 0.00; Ni(s) -0.60 -0.90 -0.13"}}, "run_times": ["a search for a fragment's poses with the learned potential PET-MAD (87 atoms): 514 s on 16 vCPUs (AMD EPYC).", "a search for a step's saddles with the learned potential PET-MAD (87 atoms): 968 s on 16 vCPUs (AMD EPYC).", "rev-vdW-DF2 search for a saddle and its ends in our DFT code, with the learned potential PET-MAD choosing the steps (87 atoms): 1,697 s on 16 vCPUs (AMD EPYC).", "rev-vdW-DF2 relaxation of a slab in our DFT code (64 atoms): 23 s on 16 vCPUs (AMD EPYC).", "rev-vdW-DF2 single point on a slab in our DFT code, with a search for lower electronic states, 3 runs (64 to 87 atoms): 13 to 219 s each on 16 vCPUs (AMD EPYC).", "r²SCAN+rVV10 single point on a slab in our DFT code, with a search for lower electronic states, 2 runs (64 to 87 atoms): 83 to 234 s each on 16 vCPUs (AMD EPYC, Intel Xeon).", "optB88-vdW single point on a slab in our DFT code, with a search for lower electronic states, 2 runs (64 to 87 atoms): 24 to 47 s each on 16 vCPUs (AMD EPYC).", "RPBE single point on a slab in our DFT code, with a search for lower electronic states, 2 runs (64 to 87 atoms): 21 to 40 s each on 16 vCPUs (AMD EPYC, Intel Xeon).", "searches for saddles and their ends with a learned potential, and not DFT (87 atoms): 35 s on one shared H100.", "rev-vdW-DF2 force constants of an adsorbate by finite differences in our DFT code, 4 runs (87 atoms): 354 to 1,177 s each on 16 vCPUs (AMD EPYC, Intel Xeon)."]}